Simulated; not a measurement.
{"formula": "CsCu2Cl3", "space_group": "Cmcm", "property": "relaxed structure and formation energy", "method": {"name": "r²SCAN+rVV10", "program": "dft", "known_error": "On compounds with a large volume per atom in our tests, it missed measured formation enthalpies by 0.06 eV per atom and volumes by 1.7% on average. Its competing phases and elements may have used one too. Put on one zero, their energies agreed within 0.13 meV per atom in nine of ten, but about one magnetic run in fifty ended in another state."}, "notes": ["DFT took every step of the relaxation. No distortion of lower symmetry was looked for, except any that an order of spins or orbitals brings, so the crystal may be unstable against one.", "The hull is built from a list of measured and predicted phases of these elements, in the same method. Most of those were relaxed by a learned potential and then loosely by DFT, which in a few left the potential's cell as it was.", "In our tests the cohesive energies of 22 transition metals missed by 0.4 eV per atom on average, and a compound carries its elements' errors in proportion.", "A label such as Cl1 counts that element's sites, in the structure's order.", "The formation energy is relative to bcc Cs, fcc Cu and Cl₂ molecules.", "A real form can lie above another if it is made at high pressure or temperature. DFT can also misrank two forms, as r²SCAN puts rutile above anatase, and hcp Co above bcc.", "r²SCAN binds monovalent Cu in halides too weakly against divalent Cu and the metal, by 0.3 to 0.5 eV for each Cu atom in our tests against measurement. So it makes the real CuCl, CuBr and CuI unstable, and halides with less Cu too stable.", "r²SCAN+rVV10 puts Cu's and Ag's filled d levels too high, so such a compound's gap is typically 1 to 2 eV too narrow, and can close."], "caution": "Some of these results are doubtful; see the notes after them.", "values": {"formation_energy_eV_per_atom": -1.208, "energy_above_hull_meV_per_atom": 32, "cohesive_energy_eV_per_atom": 3.37, "band_gap_eV": 2.27, "gap_is_direct": true, "least_direct_gap_eV": 2.27, "density_g_per_cm3": 4.11, "volume_Å3_per_atom": 24.7, "magnetic_order": "none", "dimensions_of_bonding": 3, "is_polar": false, "nearest_neighbours_Å": {"Cu–Cl": 2.27, "Cs–Cl": 3.45}, "neighbours": {"Cs": "10 Cl (8 at 3.45 to 3.59 and 2 at 4.10 Å) and 4 Cu at 4.07 Å [3 more Cl at 4.90 to 4.98 Å]", "Cu": "4 Cl (2 at 2.27 and 2 at 2.44 Å) and 2 Cu at 2.65 Å [CuCl₄ tetrahedron, angles 98 to 120°]", "Cl1": "4 Cu at 2.44 Å and 2 Cs at 3.59 Å", "Cl2": "2 Cu at 2.27 Å (72° apart) and 4 Cs (2 at 3.45, 1 at 3.54 and 1 at 4.10 Å)"}, "lowest_mixture_of_other_formulas": [{"formula": "Cs3Cu3Cl8", "space_group": "C2/c", "share_of_atoms": 0.718, "formation_energy_eV_per_atom": -1.496, "structure_is_by_analogy": true}, {"formula": "CsCu4Cl7", "space_group": "Pmn2_1", "share_of_atoms": 0.154, "formation_energy_eV_per_atom": -1.042, "structure_is_from": "Alexandria"}, {"formula": "Cu", "share_of_atoms": 0.128}], "energy_above_that_mixture_meV_per_atom": 27}, "measured": ["Measured at an unlisted temperature: a = 9.498 Å, b = 11.887 Å and c = 5.594 Å (Jiang et al., RSC Advances, 2023; COD 7246301). The relaxed volume is 6.2% smaller. In the measured cell, the relaxed fractional coordinates put every atom within 0.12 Å of its measured place. One Cu atom's 2 nearest Cu in the measured crystal lie at a mean of 2.80 Å, and in the relaxed one the same atoms lie at a mean of 2.65 Å. Either the calculation or the measurement may be at fault, since published coordinates are often much less sure than the cell.", "The measured optical gap is 4.33 eV, the peak of the lowest exciton band, at 90 K, by optical absorption, on a film, taken here to be of the form with space group Cmcm (Kovalenko et al., Low Temperature Physics, 2023).", "The measured melting point is 543 K (quoted by Roccanova et al., 2019).", "Measured: volume 26.35 Å³/atom (diffraction).", "Measured: volume 26.32 Å³/atom (diffraction)."], "structure": {"cell": {"a": 9.677, "b": 11.539, "c": 5.308}, "sites": [["Cs", "4c", 0, 0.1798, 0.25], ["Cu", "8e", 0.3352, 0, 0], ["Cl", "4c", 0, 0.6112, 0.25], ["Cl", "8g", 0.2177, 0.8745, 0.25]], "relaxed_in": "r²SCAN+rVV10", "before_relaxation": {"source": "a measured one from the Crystallography Open Database", "space_group": "Cmcm", "cell": {"a": 9.498, "b": 11.887, "c": 5.594}, "sites": [["Cs", "4c", 0, 0.1846, 0.25], ["Cu", "8e", 0.3358, 0, 0], ["Cl", "4c", 0, 0.6133, 0.25], ["Cl", "8g", 0.2151, 0.8841, 0.25]]}}, "notes_on_the_results": {"notes": ["Its volume ends 6% smaller than in the measured structure from which it began, which is beyond the usual error.", "Through its 4 Cl, Cu shares edges with 3 Cu, and corners with 2 Cu (Cu–Cl–Cu 117°). That count leaves out Cs.", "Started from a learned potential's guess instead, DFT relaxes the crystal into another form, which isn't clearly lower.", "The crystal lies 32 meV per atom above another structure of this formula, one built by analogy with a form of CsCu₂BrCl₂, in space group P-1. That structure has a formation energy of −1.240 eV per atom and 25.0 Å³ per atom, and is listed with 12 atoms in its primitive cell. On its own mesh of k-points, that structure's gap is 1.9 eV in r²SCAN+rVV10.", "No moments survive from a start with parallel spins.", "The band gap is direct, at Γ."]}, "run_times": {"relaxation_and_ground_state": ["r²SCAN+rVV10 single point, 4 runs (12 atoms): from 14 s (32 k-points, spin-polarised) to 18 s (128 k-points) on 4 vCPUs (AMD EPYC), summing to 61 s.", "r²SCAN+rVV10 relaxation, 3 runs (12 atoms): from 17 s to 25 s (both of those: 32 k-points, 6 steps) on 4 vCPUs (Intel Xeon), summing to 60 s.", "r²SCAN+rVV10 single point with band energies (12 atoms, 32 k-points, bands at 56 k-points): 10 s on 16 vCPUs (AMD EPYC).", "r²SCAN+rVV10 single point with band energies (12 atoms, 32 k-points, bands at 4 k-points): 13 s on 4 vCPUs (Intel Xeon).", "Together these used 12 vCPU-minutes."]}}